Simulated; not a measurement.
{"formula": "Sc2PdGa3", "space_group": "Fmmm", "property": "Bader charges", "method": {"name": "r²SCAN, with Bader's analysis of the density", "program": "our DFT code", "known_error": "In our tests on over 100 crystals, our DFT code's and VASP's mean charges of an element differed by 0.01 e in the median, and by about 0.3 e at most, in perchlorates, where our DFT code's match a calculation with all the electrons."}, "notes": ["Sites are numbered by element in the order of the structure's list, and are given only where an element's atoms differ by 0.05 e or more.", "A Bader charge is not an oxidation state: in a salt it's usually smaller, and in an alloy it also counts how the atoms share the space.", "Our own script averages the atoms' charges, and gives any maximum of the density on a bond between two like atoms of a non-metal or metalloid to those atoms.", "Electrons between the atoms, as in an electride, count as an atom's unless the density has a maximum there."], "caution": "The crystal's structure or ground state is in some doubt; see the notes after the results.", "structure": {"cell": {"a": 6.467, "b": 8.637, "c": 15.023}, "sites": [["Sc", "8f", 0.25, 0.25, 0.25], ["Sc", "8g", 0.2465, 0, 0], ["Pd", "8i", 0, 0, 0.1683], ["Ga", "8i", 0, 0, 0.3341], ["Ga", "16m", 0, 0.2481, 0.0833]], "relaxed_in": "r²SCAN", "starting_structure": "a calculated one from the Alexandria database"}, "values": {"mean_charges_e": {"Sc": 1.54, "Pd": -1.3, "Ga": -0.59}, "charges_of_unlike_sites_e": {"Sc1": 1.57, "Sc2": 1.5, "Ga1": -0.52, "Ga2": -0.63}, "mean_basin_volumes_Å3": {"Sc": 11.5, "Pd": 23.0, "Ga": 19.6}}, "ground_state": {"method": "r²SCAN", "program": "our DFT code", "energy_above_hull_meV_per_atom": 47, "magnetic_order": "none", "kind_of_order_is_decided_in_this_method": false}, "notes_on_the_results": {"notes": ["The remaining notes are on the crystal's structure and ground state.", "The magnetic order is undecided, since the lowest states are too close to rank with confidence."]}, "run_times": {"this_property": ["Our DFT code, r²SCAN single point with Bader charges (12 atoms, 504 k-points): 19 s on 16 vCPUs (AMD EPYC)."]}}